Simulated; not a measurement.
{"formula": "Co2P3O10", "space_group": "C2/c", "property": "electric field gradients and quadrupole couplings", "method": {"name": "r²SCAN+U (U = 2.3 eV on Co)", "program": "dft", "known_error": "In our tests on 74 crystals, none a known magnet or with a U, 83 quadrupole couplings lay typically 10% from the measured ones, but small ones can be far off, and in four salts with nearly degenerate d orbitals Fe's Mössbauer splittings were mostly 1.6 to 3 times too large."}, "notes": ["The gradients are for atoms at rest. Vzz is the tensor's principal value of largest size. A coupling is the size of eQVzz/h, for the isotope's tabulated quadrupole moment Q (Stone, IAEA, INDC(NDS)-0833, 2021). A site's number counts its element's sites in the structure's order.", "The gradients are those of the magnetic state, whose order, uneven filling of the orbitals or slight distortion can give a site a gradient or an asymmetry that the structure's symmetry forbids. Where it makes a site's atoms differ, the largest is given. An NQR line leaves out the hyperfine field of that order, which would split it.", "The remaining notes are on the crystal's structure and ground state.", "In our tests on oxides, the gap in r²SCAN with a U missed measured ones by 0.5 eV on average, and was about as often too wide as too narrow.", "r²SCAN+U can choose the wrong magnetic order, or give one to a crystal that really has none."], "caution": "Some of these results are doubtful; see the notes after them.", "structure": {"cell": {"a": 13.455, "b": 7.894, "c": 9.384, "beta": 114.44}, "sites": [["Co", "8f", 0.2634, -0.0451, 0.0111], ["P", "4e", 0, 0.5725, 0.25], ["P", "8f", 0.1856, 0.2322, 0.7511], ["O", "8f", 0.0623, 0.3035, 0.6816], ["O", "8f", 0.0786, 0.472, 0.3846], ["O", "8f", 0.1827, 0.0555, 0.8118], ["O", "8f", 0.2127, 0.2292, 0.6071], ["O", "8f", 0.242, 0.1483, 0.125]], "relaxed_in": "r²SCAN+U (U = 2.3 eV on Co)", "starting_structure": "a calculated one from the Materials Project"}, "values": {"sites": {"Co": {"Vzz_1e21_V_per_m2": -9.48, "asymmetry": 0.9, "Vzz_axis": "towards a neighbouring O", "isotope": "59Co", "quadrupole_coupling_size_MHz": 96.3, "highest_NQR_line_MHz": 18.8}, "P1": {"Vzz_1e21_V_per_m2": -6.26, "asymmetry": 0.54}, "P2": {"Vzz_1e21_V_per_m2": 5.56, "asymmetry": 0.25}, "O1": {"Vzz_1e21_V_per_m2": 13.6, "asymmetry": 0.35, "isotope": "17O", "quadrupole_coupling_size_MHz": 8.43, "highest_NQR_line_MHz": 2.47}, "O2": {"Vzz_1e21_V_per_m2": 9.37, "asymmetry": 0.05, "isotope": "17O", "quadrupole_coupling_size_MHz": 5.8, "highest_NQR_line_MHz": 1.74}, "O3": {"Vzz_1e21_V_per_m2": 8.98, "asymmetry": 0.32, "isotope": "17O", "quadrupole_coupling_size_MHz": 5.56, "highest_NQR_line_MHz": 1.64}, "O4": {"Vzz_1e21_V_per_m2": 9.07, "asymmetry": 0.54, "isotope": "17O", "quadrupole_coupling_size_MHz": 5.61, "highest_NQR_line_MHz": 1.6}, "O5": {"Vzz_1e21_V_per_m2": 8.77, "asymmetry": 0.15, "isotope": "17O", "quadrupole_coupling_size_MHz": 5.43, "highest_NQR_line_MHz": 1.62}}}, "ground_state": {"method": "r²SCAN+U", "program": "dft", "energy_above_hull_meV_per_atom": 53, "magnetic_order": "antiferromagnetic"}, "notes_on_the_results": {"notes": ["By Löwdin's projections, Co's d orbitals hold 7.02 electrons, and dxy + dx²−y² − (dxz + dyz)/2 − dz² is −0.35, with z along the axis of Vzz. These counts move charge from anions to cations, so they compare only between sites with like neighbours, and to about 0.03 electron. A positive imbalance makes Vzz more positive, but uneven p orbitals, which aren't counted, often outweigh it.", "Where the asymmetry is near 1, Vzz's sign and axis say little.", "The remaining notes are on the crystal's structure and ground state.", "The crystal's relaxation moved far from the starting structure.", "Another structure of this formula, one from the Materials Project in space group P2_1/m, lies 26 meV per atom below the crystal.", "The electrons with a U may settle in several states, and this is the lowest that a search found in this cell."]}, "run_times": {"this_property": ["r²SCAN+U single point with electric field gradients (30 atoms, 84 k-points, spin-polarised): 1.8 min on 16 vCPUs (AMD EPYC).", "r²SCAN+U single point (30 atoms, 84 k-points, spin-polarised): 1.7 min on 16 vCPUs (AMD EPYC).", "Together these used 55 vCPU-minutes."]}}